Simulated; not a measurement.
{"material": "amorphous Y₀.₈Sr₀.₂O₁.₂N₀.₁₃ on SiGe₃", "family": "amorphous insulators on silicon, germanium and other cubic channels", "design": {"channel": "SiGe3", "host": "Y", "guest": "Sr", "share": 0.2, "nitrogen": 0.1}, "what": "one periodic stack of amorphous Y₀.₈Sr₀.₂O₁.₂N₀.₁₃ and SiGe₃(001), with two interfaces", "formula": "Sr10Y40Ge64N8O74Si24", "method": "A stack is periodic, with two abrupt interfaces on SiGe₃(001), and has no native oxide, interlayer, hydrogen or fixed charge. The insulator has just enough extra anions to take the electrons of the faces' cut bonds. The channel is an unstrained, ordered cell of eight atoms, and not a random alloy. The insulator was melted and quenched between the faces by the learned potential PET-MAD, with every mass set to 25 u, under restraints that keep the channel whole, its back bonds free of anions, the anions apart and the film unpolarised. Then r²SCAN relaxed it for up to about eight steps at one k-point, with the channel's inner planes held, and lined up the two sides by the potentials at their atoms. The insulator's edges are medians over 6 cells of the glass alone, which PET-MAD quenched and r²SCAN relaxed. They are from PBE0 with 1/ε∞ of exact exchange, in one snapshot of PET-MAD's zero-point and 300 K vibrations. The channel's edges are HSE06's at r²SCAN's lattice, with the valence edge raised as spin–orbit coupling raises r²SCAN's. The code is our DFT code, but for the channel's lattice and spin–orbit shift and the glass's ε∞, which are VASP's.", "check_against_measurements": {"summary": "This method failed its check, against internal photoemission from one group on 12 channels and photoemission from seven groups on silicon. Between channels, a change in the insulator's conduction edge over the channel's valence edge was 0.68 eV off (root mean square), where 0.5 was allowed and predicting no change gives 0.70. A change of insulator was 0.69 eV off for electrons, against 0.64, and 0.87 for holes, against 0.92. Without silica, both were about twice as far off as predicting no change. Against internal photoemission, the conduction edges of insulators other than silica lay 0.5 eV too low on silicon, on average, and 0.5 eV too high on germanium. Barriers for holes were 0.7 eV too high on average, and Al₂O₃'s and HfO₂'s on silicon 0.9 to 2.3 eV too high. Nine of the alloy channels weren't compared, SiGe among them. The channel's gap, which the barrier for electrons subtracts, is unchecked, as are the density, the permittivity and the bonds.", "properties": {}}, "caveats": ["The potential feels no long-range field, and it sets where the ions near the interface end up, and so the interface's dipole. Melting eight pairs again in r²SCAN moved their mean barriers by up to 0.7 eV, and the standard errors leave that out.", "A stack has a gap if r²SCAN gives it over 0.3 eV at its one k-point. The others are averaged in, and the mean is unsound if they are the majority.", "By our own rule, a cell is partly crystallised if its cations' strongest Bragg peak is over half a perfect crystal's. Glassy ones have 0.15 to 0.4 of it, and some lie between.", "The hybrid's gaps of these glasses can miss those of real films by about 2 eV either way. Silica's is 9.9 eV against a measured 8.9 (Afanas'ev and Stesmans, 2000)."], "this_stack": {"electron_barrier_ev": 1.613, "hole_barrier_ev": 1.749, "r2scan_gap_at_one_k_point_ev": 0.868}, "mean_of_all_stacks": {"electron_barrier_ev": 1.843, "hole_barrier_ev": 1.515, "percent_with_a_gap": 50.0}, "partly_crystallised": false, "strongest_bragg_peak_of_the_cations": 0.279, "mean_atom_of_the_channel_faces": {"bonds_to_insulator_anions": 1.938, "bonds_to_insulator_cations": 0.0, "bonds_along_the_face": 0.0, "share_with_under_four_bonds": 0.062}, "largest_force_left_ev_angstrom": 0.125, "quench_ps": 13.8, "structure_from_learned_potential": {"lattice_angstrom": [[11.229, 0.0, 0.0], [0.0, 11.229, 0.0], [0.0, 0.0, 33.288]], "sites_fractional": [["Ge", 0.9813, 0.987, 0.4193], ["Ge", 0.2629, 0.2665, 0.4173], ["Ge", 0.012, 0.5113, 0.4355], ["Ge", 0.2229, 0.7226, 0.4258], ["Ge", 0.5248, 0.0327, 0.4237], ["Ge", 0.7343, 0.2316, 0.4195], ["Ge", 0.4781, 0.4923, 0.4182], ["Ge", 0.7725, 0.7788, 0.422], ["Ge", 0.378, 0.1234, 0.3781], ["Ge", 0.3643, 0.6289, 0.3773], ["Ge", 0.871, 0.124, 0.3762], ["Ge", 0.8851, 0.6206, 0.3841], ["Si", 0.1175, 0.3909, 0.3817], ["Si", 0.1285, 0.8735, 0.3813], ["Si", 0.6301, 0.3821, 0.38], ["Si", 0.6285, 0.8874, 0.3804], ["Si", 0.2491, 0.9978, 0.3388], ["Si", 0.2453, 0.4983, 0.3372], ["Si", 0.7485, 0.9987, 0.3362], ["Si", 0.7532, 0.5052, 0.3396], ["Ge", 0.0047, 0.2556, 0.3388], ["Ge", 0.0017, 0.7509, 0.339], ["Ge", 0.5042, 0.2555, 0.3379], ["Ge", 0.5032, 0.7556, 0.3392], ["Ge", 0.1264, 0.1236, 0.2952], ["Ge", 0.3736, 0.3764, 0.2952], ["Ge", 0.1264, 0.6236, 0.2952], ["Ge", 0.3736, 0.8764, 0.2952], ["Ge", 0.6264, 0.1236, 0.2952], ["Ge", 0.8736, 0.3764, 0.2952], ["Ge", 0.6264, 0.6236, 0.2952], ["Ge", 0.8736, 0.8764, 0.2952], ["Ge", 0.0014, 0.9986, 0.2521], ["Ge", 0.2486, 0.2514, 0.2521], ["Ge", 0.0014, 0.4986, 0.2521], ["Ge", 0.2486, 0.7514, 0.2521], ["Ge", 0.5014, 0.9986, 0.2521], ["Ge", 0.7486, 0.2514, 0.2521], ["Ge", 0.5014, 0.4986, 0.2521], ["Ge", 0.7486, 0.7514, 0.2521], ["Ge", 0.3736, 0.1236, 0.2099], ["Ge", 0.3736, 0.6236, 0.2099], ["Ge", 0.8736, 0.1236, 0.2099], ["Ge", 0.8736, 0.6236, 0.2099], ["Si", 0.1264, 0.3764, 0.2099], ["Si", 0.1264, 0.8764, 0.2099], ["Si", 0.6264, 0.3764, 0.2099], ["Si", 0.6264, 0.8764, 0.2099], ["Si", 0.2486, 0.9986, 0.1687], ["Si", 0.2486, 0.4986, 0.1687], ["Si", 0.7486, 0.9986, 0.1687], ["Si", 0.7486, 0.4986, 0.1687], ["Ge", 0.0014, 0.2514, 0.1687], ["Ge", 0.0014, 0.7514, 0.1687], ["Ge", 0.5014, 0.2514, 0.1687], ["Ge", 0.5014, 0.7514, 0.1687], ["Ge", 0.1264, 0.1236, 0.1265], ["Ge", 0.3736, 0.3764, 0.1265], ["Ge", 0.1264, 0.6236, 0.1265], ["Ge", 0.3736, 0.8764, 0.1265], ["Ge", 0.6264, 0.1236, 0.1265], ["Ge", 0.8736, 0.3764, 0.1265], ["Ge", 0.6264, 0.6236, 0.1265], ["Ge", 0.8736, 0.8764, 0.1265], ["Ge", 0.0022, 0.0015, 0.0802], ["Ge", 0.2486, 0.2508, 0.0808], ["Ge", 0.0012, 0.4976, 0.0808], ["Ge", 0.2435, 0.7585, 0.0843], ["Ge", 0.5028, 0.9984, 0.0836], ["Ge", 0.753, 0.2481, 0.0835], ["Ge", 0.502, 0.5007, 0.0824], ["Ge", 0.7481, 0.7508, 0.0815], ["Ge", 0.377, 0.119, 0.0403], ["Ge", 0.3724, 0.6365, 0.0443], ["Ge", 0.8659, 0.1188, 0.0371], ["Ge", 0.8708, 0.6247, 0.0374], ["Si", 0.1267, 0.3741, 0.0364], ["Si", 0.1384, 0.8889, 0.0376], ["Si", 0.6369, 0.3773, 0.0422], ["Si", 0.6243, 0.8771, 0.0401], ["Si", 0.2838, 0.9843, 0.9931], ["Si", 0.2357, 0.5305, 0.0042], ["Si", 0.7242, 0.0076, 0.9958], ["Si", 0.7687, 0.4736, 0.9968], ["Ge", 0.9732, 0.2627, 0.9926], ["Ge", 0.0179, 0.7506, 0.9988], ["Ge", 0.53, 0.232, 0.0026], ["Ge", 0.4737, 0.78, 0.9994], ["N", 0.1249, 0.6213, 0.452], ["O", 0.0295, 0.906, 0.7987], ["Y", 0.8073, 0.6413, 0.5191], ["Y", 0.0128, 0.9574, 0.6449], ["Y", 0.3131, 0.5551, 0.8439], ["O", 0.7442, 0.0567, 0.5415], ["O", 0.5006, 0.484, 0.6248], ["O", 0.9669, 0.9747, 0.7093], ["Y", 0.4936, 0.4899, 0.9469], ["O", 0.4955, 0.9818, 0.6029], ["O", 0.6583, 0.5766, 0.5498], ["O", 0.3425, 0.9517, 0.7656], ["Y", 0.9761, 0.0875, 0.8171], ["O", 0.6273, 0.1119, 0.9799], ["Y", 0.8446, 0.1763, 0.604], ["O", 0.2344, 0.2146, 0.4675], ["O", 0.1678, 0.5197, 0.6368], ["Y", 0.7994, 0.3659, 0.8059], ["Y", 0.4694, 0.164, 0.582], ["O", 0.6204, 0.0973, 0.89], ["O", 0.1035, 0.0759, 0.8698], ["O", 0.6476, 0.8071, 0.7965], ["O", 0.4143, 0.2462, 0.7944], ["O", 0.4429, 0.956, 0.4616], ["O", 0.2592, 0.4801, 0.7866], ["Y", 0.1872, 0.2658, 0.6722], ["N", 0.832, 0.4983, 0.6239], ["Y", 0.4954, 0.7586, 0.4785], ["O", 0.1255, 0.6236, 0.9913], ["O", 0.8083, 0.3168, 0.5542], ["O", 0.3966, 0.7286, 0.6387], ["Y", 0.3378, 0.8933, 0.5728], ["O", 0.8723, 0.3852, 0.9791], ["O", 0.7812, 0.955, 0.955], ["O", 0.0381, 0.0559, 0.4637], ["O", 0.4958, 0.1268, 0.6953], ["O", 0.8133, 0.978, 0.6227], ["O", 0.8042, 0.2087, 0.676], ["Y", 0.5539, 0.669, 0.6789], ["Y", 0.6536, 0.9166, 0.854], ["O", 0.5044, 0.8065, 0.5402], ["Sr", 0.2378, 0.5682, 0.7176], ["N", 0.3875, 0.8938, 0.9705], ["O", 0.5965, 0.4137, 0.7112], ["Sr", 0.5299, 0.2884, 0.8594], ["O", 0.8446, 0.9975, 0.8619], ["Y", 0.6384, 0.6213, 0.8299], ["O", 0.5263, 0.6848, 0.9605], ["Y", 0.692, 0.2137, 0.5096], ["O", 0.781, 0.2899, 0.8695], ["Y", 0.1635, 0.1671, 0.5797], ["Y", 0.9371, 0.3863, 0.8929], ["O", 0.6999, 0.5225, 0.9572], ["Y", 0.3649, 0.1445, 0.742], ["O", 0.205, 0.9296, 0.6192], ["Sr", 0.6775, 0.0239, 0.6808], ["O", 0.3048, 0.0639, 0.5418], ["O", 0.6225, 0.2409, 0.6142], ["Y", 0.6793, 0.4241, 0.5894], ["Y", 0.1423, 0.9356, 0.743], ["O", 0.1962, 0.7832, 0.7033], ["O", 0.5481, 0.8439, 0.7073], ["Y", 0.9281, 0.9632, 0.5184], ["O", 0.4424, 0.674, 0.8211], ["Y", 0.7857, 0.6942, 0.9321], ["Y", 0.7967, 0.1187, 0.9092], ["Y", 0.1916, 0.723, 0.6348], ["O", 0.2911, 0.7841, 0.4715], ["Sr", 0.0365, 0.8624, 0.8747], ["O", 0.6045, 0.4266, 0.8096], ["O", 0.9903, 0.3552, 0.8281], ["Y", 0.9462, 0.1703, 0.7146], ["Y", 0.8244, 0.6929, 0.6343], ["O", 0.9923, 0.7679, 0.9458], ["Sr", 0.3747, 0.941, 0.6709], ["O", 0.2616, 0.7114, 0.5702], ["O", 0.0024, 0.7657, 0.6336], ["N", 0.3292, 0.2511, 0.6205], ["O", 0.2377, 0.0746, 0.9583], ["Y", 0.3657, 0.3749, 0.5038], ["Y", 0.1145, 0.5881, 0.9241], ["O", 0.3761, 0.3735, 0.4345], ["O", 0.4428, 0.6193, 0.7336], ["Y", 0.1736, 0.2034, 0.9134], ["O", 0.9886, 0.5847, 0.541], ["O", 0.4841, 0.5594, 0.4659], ["Y", 0.2382, 0.0021, 0.4831], ["O", 0.2097, 0.6852, 0.8793], ["O", 0.6975, 0.7286, 0.4661], ["N", 0.6282, 0.136, 0.4461], ["O", 0.9728, 0.2177, 0.939], ["O", 0.2971, 0.5094, 0.9606], ["O", 0.0566, 0.3426, 0.721], ["Y", 0.4687, 0.7962, 0.7658], ["Sr", 0.0163, 0.2729, 0.4936], ["Y", 0.459, 0.0664, 0.924], ["O", 0.3895, 0.5128, 0.5459], ["O", 0.8024, 0.5643, 0.7946], ["N", 0.6759, 0.7422, 0.8826], ["O", 0.8791, 0.8851, 0.446], ["Sr", 0.4267, 0.7566, 0.9006], ["O", 0.4547, 0.9418, 0.8717], ["Sr", 0.8285, 0.7478, 0.7577], ["O", 0.492, 0.2897, 0.9544], ["Y", 0.6724, 0.9033, 0.5775], ["Y", 0.4905, 0.649, 0.5813], ["O", 0.2126, 0.0893, 0.7025], ["Y", 0.1421, 0.6933, 0.519], ["Y", 0.4706, 0.4266, 0.7609], ["O", 0.35, 0.183, 0.8882], ["O", 0.9235, 0.5731, 0.9048], ["O", 0.8264, 0.811, 0.5458], ["O", 0.141, 0.1415, 0.782], ["Y", 0.0008, 0.4547, 0.5953], ["O", 0.1965, 0.345, 0.5472], ["O", 0.3408, 0.3369, 0.7118], ["Y", 0.1269, 0.3344, 0.7823], ["O", 0.6421, 0.7436, 0.618], ["O", 0.7588, 0.6615, 0.6946], ["O", 0.9958, 0.1181, 0.5497], ["Sr", 0.3007, 0.0567, 0.8322], ["O", 0.8162, 0.2797, 0.4625], ["Y", 0.5028, 0.3074, 0.6671], ["Sr", 0.8052, 0.4346, 0.6945], ["O", 0.5135, 0.2746, 0.5287], ["O", 0.8624, 0.2003, 0.7739], ["N", 0.0284, 0.2757, 0.6218], ["O", 0.1298, 0.4018, 0.9034], ["N", 0.036, 0.1573, 0.6374], ["O", 0.1134, 0.8849, 0.519], ["Y", 0.3065, 0.4384, 0.5985], ["O", 0.4602, 0.501, 0.8848]]}, "structure_after_r2scan": {"lattice_angstrom": [[11.229, 0.0, 0.0], [0.0, 11.229, 0.0], [0.0, 0.0, 33.288]], "sites_fractional": [["Ge", 0.9832, 0.9799, 0.4184], ["Ge", 0.2681, 0.2639, 0.4161], ["Ge", 0.0097, 0.503, 0.4336], ["Ge", 0.2207, 0.715, 0.4253], ["Ge", 0.523, 0.0297, 0.4225], ["Ge", 0.7341, 0.2259, 0.4204], ["Ge", 0.4773, 0.4885, 0.4178], ["Ge", 0.7715, 0.7747, 0.4209], ["Ge", 0.3799, 0.1224, 0.3766], ["Ge", 0.3625, 0.6226, 0.3769], ["Ge", 0.8717, 0.121, 0.3768], ["Ge", 0.8827, 0.6166, 0.3836], ["Si", 0.1196, 0.3857, 0.3814], ["Si", 0.1296, 0.8685, 0.3808], ["Si", 0.6314, 0.3788, 0.3812], ["Si", 0.6284, 0.8841, 0.38], ["Si", 0.2484, 0.9967, 0.3381], ["Si", 0.2436, 0.4949, 0.3363], ["Si", 0.7484, 0.9978, 0.3359], ["Si", 0.7512, 0.503, 0.3391], ["Ge", 0.0044, 0.2533, 0.3384], ["Ge", 0.9993, 0.748, 0.3386], ["Ge", 0.506, 0.2561, 0.3374], ["Ge", 0.5015, 0.7527, 0.3389], ["Ge", 0.1264, 0.1236, 0.2952], ["Ge", 0.3736, 0.3764, 0.2952], ["Ge", 0.1264, 0.6236, 0.2952], ["Ge", 0.3736, 0.8764, 0.2952], ["Ge", 0.6264, 0.1236, 0.2952], ["Ge", 0.8736, 0.3764, 0.2952], ["Ge", 0.6264, 0.6236, 0.2952], ["Ge", 0.8736, 0.8764, 0.2952], ["Ge", 0.0014, 0.9986, 0.2521], ["Ge", 0.2486, 0.2514, 0.2521], ["Ge", 0.0014, 0.4986, 0.2521], ["Ge", 0.2486, 0.7514, 0.2521], ["Ge", 0.5014, 0.9986, 0.2521], ["Ge", 0.7486, 0.2514, 0.2521], ["Ge", 0.5014, 0.4986, 0.2521], ["Ge", 0.7486, 0.7514, 0.2521], ["Ge", 0.3736, 0.1236, 0.2099], ["Ge", 0.3736, 0.6236, 0.2099], ["Ge", 0.8736, 0.1236, 0.2099], ["Ge", 0.8736, 0.6236, 0.2099], ["Si", 0.1264, 0.3764, 0.2099], ["Si", 0.1264, 0.8764, 0.2099], ["Si", 0.6264, 0.3764, 0.2099], ["Si", 0.6264, 0.8764, 0.2099], ["Si", 0.2486, 0.9986, 0.1687], ["Si", 0.2486, 0.4986, 0.1687], ["Si", 0.7486, 0.9986, 0.1687], ["Si", 0.7486, 0.4986, 0.1687], ["Ge", 0.0014, 0.2514, 0.1687], ["Ge", 0.0014, 0.7514, 0.1687], ["Ge", 0.5014, 0.2514, 0.1687], ["Ge", 0.5014, 0.7514, 0.1687], ["Ge", 0.1264, 0.1236, 0.1265], ["Ge", 0.3736, 0.3764, 0.1265], ["Ge", 0.1264, 0.6236, 0.1265], ["Ge", 0.3736, 0.8764, 0.1265], ["Ge", 0.6264, 0.1236, 0.1265], ["Ge", 0.8736, 0.3764, 0.1265], ["Ge", 0.6264, 0.6236, 0.1265], ["Ge", 0.8736, 0.8764, 0.1265], ["Ge", 0.0025, 0.0001, 0.0808], ["Ge", 0.2488, 0.2492, 0.0819], ["Ge", 0.9999, 0.4971, 0.0812], ["Ge", 0.2435, 0.757, 0.0845], ["Ge", 0.5035, 0.9969, 0.0839], ["Ge", 0.7536, 0.2473, 0.0842], ["Ge", 0.5013, 0.5002, 0.0834], ["Ge", 0.748, 0.7502, 0.0823], ["Ge", 0.3736, 0.1156, 0.0414], ["Ge", 0.3723, 0.6332, 0.0448], ["Ge", 0.8663, 0.1178, 0.0381], ["Ge", 0.8669, 0.6222, 0.0381], ["Si", 0.1259, 0.3713, 0.0376], ["Si", 0.1359, 0.8851, 0.0374], ["Si", 0.6317, 0.3739, 0.0435], ["Si", 0.624, 0.873, 0.0403], ["Si", 0.2839, 0.9799, 0.9941], ["Si", 0.2339, 0.5266, 0.0059], ["Si", 0.7235, 0.0091, 0.9977], ["Si", 0.7632, 0.4704, 0.9989], ["Ge", 0.9717, 0.2626, 0.9942], ["Ge", 0.0157, 0.7427, 0.9998], ["Ge", 0.5249, 0.2279, 0.004], ["Ge", 0.4733, 0.7739, 0.9994], ["N", 0.1192, 0.6162, 0.451], ["O", 0.0528, 0.904, 0.8034], ["Y", 0.7955, 0.6228, 0.5163], ["Y", 0.0046, 0.9322, 0.647], ["Y", 0.3076, 0.542, 0.8437], ["O", 0.7387, 0.0396, 0.543], ["O", 0.4889, 0.4686, 0.6229], ["O", 0.9612, 0.9497, 0.7125], ["Y", 0.4887, 0.4806, 0.9472], ["O", 0.4941, 0.9634, 0.6051], ["O", 0.6482, 0.5509, 0.5467], ["O", 0.3382, 0.9384, 0.7653], ["Y", 0.982, 0.0797, 0.8173], ["O", 0.6196, 0.1065, 0.9834], ["Y", 0.8393, 0.1474, 0.6047], ["O", 0.2364, 0.1995, 0.4645], ["O", 0.1869, 0.5002, 0.6448], ["Y", 0.7972, 0.3569, 0.803], ["Y", 0.4611, 0.1412, 0.5828], ["O", 0.6263, 0.0874, 0.8918], ["O", 0.0963, 0.0785, 0.8729], ["O", 0.6416, 0.7979, 0.7949], ["O", 0.4234, 0.2298, 0.7947], ["O", 0.4388, 0.9534, 0.46], ["O", 0.2588, 0.4652, 0.7866], ["Y", 0.1726, 0.2564, 0.6714], ["N", 0.817, 0.4753, 0.6204], ["Y", 0.4959, 0.7617, 0.4758], ["O", 0.1255, 0.6194, 0.9921], ["O", 0.8105, 0.3005, 0.5563], ["O", 0.3906, 0.729, 0.6334], ["Y", 0.335, 0.8673, 0.5756], ["O", 0.8692, 0.3827, 0.9838], ["O", 0.7848, 0.9632, 0.9569], ["O", 0.041, 0.04, 0.4639], ["O", 0.4771, 0.1124, 0.6949], ["O", 0.8081, 0.9513, 0.6229], ["O", 0.797, 0.183, 0.6754], ["Y", 0.5458, 0.6621, 0.6739], ["Y", 0.6555, 0.9061, 0.8529], ["O", 0.4985, 0.7916, 0.5393], ["Sr", 0.2427, 0.5518, 0.7169], ["N", 0.3878, 0.8898, 0.9722], ["O", 0.5927, 0.38, 0.7128], ["Sr", 0.5307, 0.2766, 0.8592], ["O", 0.847, 0.9837, 0.8607], ["Y", 0.6382, 0.6136, 0.8266], ["O", 0.5197, 0.6762, 0.9605], ["Y", 0.6913, 0.1952, 0.51], ["O", 0.7902, 0.2759, 0.8673], ["Y", 0.1537, 0.1334, 0.5822], ["Y", 0.9456, 0.3774, 0.8884], ["O", 0.6966, 0.5142, 0.9583], ["Y", 0.3517, 0.1354, 0.743], ["O", 0.193, 0.9139, 0.6183], ["Sr", 0.6551, 0.0138, 0.6758], ["O", 0.3026, 0.0398, 0.5427], ["O", 0.6108, 0.2206, 0.6165], ["Y", 0.6616, 0.4006, 0.5882], ["Y", 0.142, 0.9175, 0.7433], ["O", 0.1976, 0.7693, 0.7026], ["O", 0.5426, 0.8315, 0.7056], ["Y", 0.9249, 0.9405, 0.5175], ["O", 0.4386, 0.6612, 0.8207], ["Y", 0.7881, 0.6768, 0.9301], ["Y", 0.8054, 0.1091, 0.9072], ["Y", 0.1862, 0.6996, 0.635], ["O", 0.2897, 0.7767, 0.4707], ["Sr", 0.037, 0.8538, 0.8747], ["O", 0.6041, 0.4178, 0.8111], ["O", 0.9856, 0.3651, 0.8245], ["Y", 0.9394, 0.1476, 0.7134], ["Y", 0.8187, 0.6698, 0.6293], ["O", 0.986, 0.756, 0.9471], ["Sr", 0.3605, 0.9302, 0.6714], ["O", 0.2524, 0.6853, 0.5701], ["O", 0.9969, 0.742, 0.6358], ["N", 0.3191, 0.2312, 0.6204], ["O", 0.2384, 0.0698, 0.9594], ["Y", 0.3555, 0.3369, 0.5052], ["Y", 0.1162, 0.5782, 0.9247], ["O", 0.3769, 0.3713, 0.4375], ["O", 0.4462, 0.6037, 0.7319], ["Y", 0.1792, 0.2002, 0.9145], ["O", 0.9764, 0.5616, 0.5379], ["O", 0.4977, 0.5722, 0.4611], ["Y", 0.2367, 0.9813, 0.4835], ["O", 0.2096, 0.6768, 0.8805], ["O", 0.7009, 0.7295, 0.4663], ["N", 0.6246, 0.1321, 0.4464], ["O", 0.9781, 0.2219, 0.9412], ["O", 0.2937, 0.4994, 0.9624], ["O", 0.0421, 0.3255, 0.7192], ["Y", 0.4633, 0.7819, 0.7638], ["Sr", 0.0223, 0.2494, 0.4914], ["Y", 0.4626, 0.0554, 0.9244], ["O", 0.3772, 0.4852, 0.5431], ["O", 0.7951, 0.5555, 0.7895], ["N", 0.6791, 0.7307, 0.8809], ["O", 0.8785, 0.8799, 0.4443], ["Sr", 0.4285, 0.7433, 0.8981], ["O", 0.4586, 0.9318, 0.8727], ["Sr", 0.8095, 0.7363, 0.7492], ["O", 0.4868, 0.2826, 0.9558], ["Y", 0.6652, 0.8815, 0.5767], ["Y", 0.4808, 0.624, 0.5763], ["O", 0.1967, 0.0752, 0.7047], ["Y", 0.1335, 0.6714, 0.5183], ["Y", 0.4707, 0.4088, 0.7613], ["O", 0.3528, 0.17, 0.8887], ["O", 0.9261, 0.5596, 0.9048], ["O", 0.82, 0.7887, 0.5458], ["O", 0.1493, 0.142, 0.7855], ["Y", 0.9619, 0.4098, 0.5846], ["O", 0.1869, 0.314, 0.545], ["O", 0.3289, 0.3225, 0.7135], ["Y", 0.118, 0.3292, 0.7793], ["O", 0.6349, 0.7191, 0.6141], ["O", 0.7466, 0.6414, 0.6892], ["O", 0.9904, 0.0954, 0.548], ["Sr", 0.2985, 0.0439, 0.8327], ["O", 0.8173, 0.2662, 0.4643], ["Y", 0.4865, 0.2918, 0.6671], ["Sr", 0.7971, 0.4129, 0.6912], ["O", 0.5152, 0.2544, 0.5314], ["O", 0.8698, 0.1894, 0.7744], ["N", 0.0193, 0.252, 0.6207], ["O", 0.1379, 0.3972, 0.8999], ["N", 0.0274, 0.1341, 0.6386], ["O", 0.1055, 0.8619, 0.5184], ["Y", 0.2891, 0.4162, 0.5964], ["O", 0.4515, 0.4893, 0.8861]]}, "definitions": "The barrier for holes is the channel's valence edge less the insulator's, and that for electrons is the insulator's conduction edge less the channel's. By our own rule, the glass's valence edge passes over one filled level for every 20 anions, which in oxides usually puts it 0.2 to 0.7 eV under the highest, and with nitrogen can put it further. Its conduction edge passes over up to as many empty levels that are spread over fewer than ten atoms.", "run_times": ["r²SCAN and HSE06 on the channel's crystal in our DFT code (8 atoms): 227 s on 16 vCPUs (AMD EPYC).", "melt, quench and vibrations of the glass with PET-MAD, 6 runs (105 atoms): 1,587 to 2,153 s each on 4 vCPUs (AMD EPYC).", "r²SCAN relaxation of the glass in our DFT code, 6 runs (105 atoms): 114 to 481 s each on 16 vCPUs (AMD EPYC, Intel Xeon).", "levels of the glass in our DFT code, once with HSE06 and twice with dielectric-dependent PBE0, 6 runs (105 atoms): 226 to 676 s each on 16 vCPUs (AMD EPYC, Intel Xeon).", "melt and quench of the insulator on the channel with PET-MAD, 10 runs (220 atoms): 1,095 to 3,314 s each on 16 vCPUs (AMD EPYC).", "r²SCAN relaxation of the stack in our DFT code, 10 runs (220 atoms): 215 to 491 s each on 16 vCPUs (AMD EPYC, Intel Xeon)."]}